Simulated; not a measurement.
{"formula": "CsCu(BF4)2", "space_group": "R-3", "property": "relaxed structure and formation energy", "method": {"name": "r²SCAN", "program": "dft", "known_error": "On oxides and halides in our tests, it missed measured formation enthalpies by 0.07 eV per atom and volumes by 1% on average. Its competing phases and elements may have used any of our builds. Put on one zero, their energies agreed within 0.13 meV per atom in nine of ten, but about one magnetic run in fifty ended in another state."}, "notes": ["A learned potential took the relaxation's first steps, and DFT finished it. No distortion of lower symmetry was looked for, except any that an order of spins or orbitals brings, so the crystal may be unstable against one.", "The hull is built from a list of measured and predicted phases of these elements, in the same method. Most of those were relaxed by a learned potential and then loosely by DFT, which in a few left the potential's cell as it was.", "In our tests the cohesive energies of 22 transition metals missed by 0.4 eV per atom on average, and a compound carries its elements' errors in proportion.", "A label such as F1 counts that element's sites, in the structure's order.", "The formation energy is relative to bcc Cs, fcc Cu, α-rhombohedral B and F₂ molecules.", "Our list of phases has no other structure of this formula, so none was compared.", "r²SCAN puts Cu's and Ag's filled d levels too high, so such a compound's gap is typically 1 to 2 eV too narrow, and can close."], "structure": {"cell": {"a": 5.114, "c": 23.525}, "sites": [["Cs", "3a", 0, 0, 0], ["Cu", "3b", 0, 0, 0.5], ["B", "6c", 0, 0, 0.239], ["F", "6c", 0, 0, 0.2991], ["F", "18f", 0.014, 0.2668, 0.2204]], "relaxed_in": "r²SCAN", "before_relaxation": {"source": "a calculated one from the Alexandria database", "space_group": "R-3", "cell": {"a": 5.205, "c": 23.915}, "sites": [["Cs", "3a", 0, 0, 0], ["Cu", "3b", 0, 0, 0.5], ["B", "6c", 0, 0, 0.2401], ["F", "6c", 0, 0, 0.2998], ["F", "18f", 0.0189, 0.2675, 0.2215]]}}, "values": {"formation_energy_eV_per_atom": -2.814, "energy_above_hull_meV_per_atom": 55, "cohesive_energy_eV_per_atom": 4.81, "band_gap_eV": 2.16, "gap_is_direct": true, "least_direct_gap_eV": 2.16, "density_g_per_cm3": 3.46, "volume_Å3_per_atom": 14.8, "magnetic_order": "none", "dimensions_of_bonding": 3, "is_polar": false, "nearest_neighbours_Å": {"B–F": 1.4, "Cu–F": 2.26, "Cs–F": 3.06}, "neighbours": {"Cs": "12 F (6 at 3.06 and 6 at 3.31 Å)", "Cu": "6 F at 2.26 Å [CuF₆ octahedron]", "B": "4 F (3 at 1.40 and 1 at 1.41 Å)", "F1": "1 B at 1.41 Å and 3 Cs at 3.06 Å", "F2": "1 B at 1.40 Å, 1 Cu at 2.26 Å (B–F–Cu 136°) and 1 Cs at 3.31 Å"}, "shortest_distances_of_other_pairs_Å": {"Cs–B": 3.69}, "lowest_mixture_of_other_formulas": [{"formula": "CsBF4", "space_group": "Pnma", "share_of_atoms": 0.5, "formation_energy_eV_per_atom": -3.261, "structure_is_from": "the Materials Project"}, {"formula": "Cu(BF4)F", "space_group": "C2/c", "share_of_atoms": 0.292, "formation_energy_eV_per_atom": -2.533, "structure_is_from": "Alexandria"}, {"formula": "BF3", "space_group": "P2_1/c", "share_of_atoms": 0.167, "formation_energy_eV_per_atom": -2.998, "structure_is_from": "the Materials Project"}, {"formula": "Cu", "share_of_atoms": 0.042}], "energy_above_that_mixture_meV_per_atom": 55}, "notes_on_the_results": {"notes": ["Through its 6 F, Cu shares corners with 6 B. Through its 4 F, B shares corners with 3 Cu. That count leaves out Cs.", "No moments survive from a start with parallel spins.", "The band gap is direct, at Γ. The valence bands are as high at the zone-boundary point k = (0.5, 0, 0.5), to within 0.01 eV. Here k is in the reciprocal axes of the conventional cell."]}, "run_times": {"relaxation_and_ground_state": ["The learned potential PET-MAD, first guess at the structure, which DFT may not use (12 atoms): 11 s on 4 vCPUs (AMD EPYC).", "r²SCAN single point, 2 runs (12 atoms): 15 s (242 k-points) and 16 s (64 k-points, spin-polarised) on 4 vCPUs (Intel Xeon).", "r²SCAN relaxation (12 atoms, 64 k-points, 8 steps): 16 s on 4 vCPUs (Intel Xeon).", "r²SCAN single point with band energies, 2 runs (12 atoms, 49 k-points): 9 s (bands at 35 k-points) and 15 s (bands at 69 k-points) on 4 vCPUs (Intel Xeon).", "Together these used 5.5 vCPU-minutes."]}}